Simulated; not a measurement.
{"property": "capture of carriers at a defect's level", "host": "zinc-blende GaAs", "formula": "GaAs", "space_group": "F-43m", "defect": "an interstitial C", "symbol": "C_i", "level": "(+1/0)", "method": "Every value is calculated by DFT, and not measured, in our plane-wave PAW DFT code. Each is under its method's name: the screened hybrid HSE06; DD-r²SCAN, which is r²SCAN with a share of 1/ε∞ = 0.086 of unscreened exact exchange; the middle-range hybrid HISS; or plain r²SCAN, whose gap is too narrow. The cell has 216 sites, on r²SCAN's lattice, with one mean-value k-point and smooth cutoffs centred on 390 eV (HSE06, DD-r²SCAN, HISS and r²SCAN). The defect's runs and the band edges take large frozen cores for As. Each charge's start came from a search of many sites, shapes and spins in r²SCAN and HSE06. HSE06 relaxed those starts. To find two states that a downhill path joins, one charge's structure is then given the other charge and relaxed. Each method relaxed both states at those spins, and followed each along the line through the minima, with closed shells kept unpolarised. Lower electronic states were searched for at both minima's structures, and not at the other points. The points take a looser SCF tolerance than the default, which moved a test's energy by under 0.2 meV. Where the carrier leaves its orbital on the defect, the difference of the two curves is extended as a straight line. Levels have Kumagai and Oba's correction (Phys. Rev. B 89, 195205), and count from that method's own band edges. The ions beyond the cell are added, as a second vibration that a point charge displaces, to the relaxation energies, Huang–Rhys factors, light, barriers and cross-sections. Cross-sections follow Alkauskas, Yan and Van de Walle (Phys. Rev. B 90, 075202), on each method's anharmonic curves. All take HSE06's electron–phonon coupling with the bands within 26 meV of the edge, uncorrected for the cell's charge, and a point charge's Sommerfeld factor at HSE06's harmonic mean mass. That analysis is by our own code. There is no spin–orbit coupling, dispersion term, vibrational entropy or narrowing of the gap by vibrations.", "lab_check": {"result": "This kind missed most of the marks that were set before it was compared with measurements. Only its levels passed. The figures are HSE06's, mostly for Si, Ge and GaN, and no gate oxide or silicon nitride was checked.", "levels": "Passed in HSE06 and DD-r²SCAN, and missed in the other two. 55 of 57 were found, and missed by 0.13 eV on average (10% of the gap), and by up to 0.67. DD-r²SCAN's missed by 0.13, HISS's by 0.18 and r²SCAN's by 0.28. Differences within a host missed by 0.14 eV, which is 90% of their mean size, though those over 0.2 eV had the right sign in 93% of pairs. The only three in oxides (Ga₂O₃ and ZnO) were all about 0.4 eV too shallow (34 to 71% of their depth). HSE06's gaps of GaN and AlN are 8% too narrow, and the other hybrids' 5 to 16% too wide. Oxides' gaps may be further off.", "relaxation_energies": "Missed. 20 were too large by 0.17 eV on average (53% of the measured mean), as an offset and not a factor, and the other hybrids' were larger still. In GaN about 0.07 eV of that comes from how the measured ones are defined. Changes within a host were good to 28%, and those over 0.1 eV had the right sign in 96% of pairs. Ten phonon energies were 37% too low, largely as they leave out the ions beyond the cell.", "light": "Missed. All 16 energies were too low, by 0.45 eV on average (17%; DD-r²SCAN's missed by 12% and HISS's by 11%) and by up to 1.3 in ZnO, though changes over 0.2 eV within a host all had the right sign. Ten widths in GaN were within 11% on average, but their order was unreliable.", "cross_sections": "Missed badly. 30 of 44 got a value. The 16 that release under three times their relaxation energy were off by a median factor of 10, and by up to 10⁵. The other 14 were off by a median factor of about 6,000, and by up to 10¹⁰ or more, nearly all too low, as were all 7 at attractive centres.", "barriers": "Missed. The cross-sections' own had a value for only 11, which missed by 0.02 eV on average, or as much as their size. Of the 16 classical barriers on the curves, 8 were under 0.1 eV, and the rest were 0.12 to 2.3 eV. So a high barrier or a small cross-section here doesn't show that the real capture is slow."}, "known_error": "A random sample, of 69 levels of 25 defects, was repeated in HSE06 in a cell about twice as large, at one k-point. In gaps over 2 eV the levels moved by 0.3% of the gap on average, the relaxation energies by 1.5% of their mean and the barriers by 5% of theirs. In narrower gaps those were 1.3%, 7% and 27%, the last mostly in a few cases. Cross-sections typically moved under twofold, but at worst by over 10⁵ (in Ge). By the later, fuller set of those repeats, about one in nine distances between the minima, and one in seven Huang–Rhys factors, moved by 10% or more. Searching 26 crossings in all coordinates changed their barriers by about 20% of their mean, and lowered 5 by over 0.1 eV. In a small cell, VASP's HSE06 repeated 172 sums of the two relaxation energies to 0.3% of their mean in the wider gaps, and to 0.5% in the narrower. In one more it ended in another electronic state, and was 55% higher. A barrier that rests on an extended curve is rough. Searching 47 defects again, with three times the random moves, found a state that was over 0.1 eV lower at 5 of their 154 stable charges (3%), all in oxides.", "definitions": "Q is the mass-weighted distance along the straight line from the higher charge's minimum (x = 0) to the lower's (x = 1). A charge's relaxation energy is its energy at the other's structure above its own minimum. Its phonon energy is from the cell's curvature along Q about that minimum, and its Huang–Rhys factor counts the phonons in its relaxation. A barrier on the curves is the least classical energy at which the two states meet, with the carrier at its band's edge. Tunnelling or a crossing off the line can make a real activation energy far lower, and a repulsive centre's field adds to it. Marcus's is (released − λ)²/4λ, for the mean relaxation energy λ, where the two are within twofold. A capture is inverted if it releases more than the final charge's relaxation energy. Light's energies are vertical ones, between the level and that band's edge. They're given where they lie in the gap and both charges keep the carrier on the defect, and don't show that it glows. A width is at half height, for a Gaussian. It takes one vibration along the line for all those in the cell, and so is narrower than they would give wherever soft and stiff ones both take part. A cross-section is for direct capture by many phonons alone, into one final structure, and is the coefficient over √(3kT/m), with the density-of-states mass. It leaves out capture through excited or hydrogen-like states, other vibrations, Auger capture and light, so a real one can be far larger. The carrier is taken to be in its band, though many oxides trap holes by themselves. A host's atom between the sites, with an empty site beside it, has sometimes just swung aside by about 1 Å, with its bonds whole. A small v is a vacancy.", "notes_with_values_in_HSE06_unless_they_name_another_method": ["Some of these results are doubtful; see the notes after them."], "band_gap_eV": {"HSE06": 1.35, "DD-r²SCAN": 1.35, "HISS": 1.72, "r²SCAN": 0.96}, "level_above_valence_band_eV": {"HSE06": 0.22, "DD-r²SCAN": 0.18, "HISS": 0.26, "r²SCAN": 0.06}, "distance_between_the_minima_u½Å": {"HSE06": 1.63, "DD-r²SCAN": 1.54, "HISS": 1.6, "r²SCAN": 1.46}, "longest_move_of_an_atom_Å": {"HSE06": 0.06, "DD-r²SCAN": 0.06, "HISS": 0.07, "r²SCAN": 0.05}, "part_of_each_relaxation_energy_from_ions_beyond_the_cell_eV": 0.01, "states": [{"charge": 1, "net_spin_μB": 1, "structure_in_HSE06": "One C lies 0.99 Å from a 4-fold site of As, with 1 As at 1.78 Å and 2 Ga at 2.02 Å.", "relaxation_energy_eV": {"HSE06": 0.14, "DD-r²SCAN": 0.12, "HISS": 0.16, "r²SCAN": 0.1}, "phonon_energy_meV": {"HSE06": 20, "DD-r²SCAN": 20, "HISS": 22, "r²SCAN": 19}, "Huang_Rhys_factor": {"HSE06": 6.7, "DD-r²SCAN": 6.0, "HISS": 7.1, "r²SCAN": 5.1}}, {"charge": 0, "net_spin_μB": 2, "structure_in_HSE06": "One C lies between the sites, with 1 As at 1.83 Å and 2 Ga at 1.96 Å.", "relaxation_energy_eV": {"HSE06": 0.16, "DD-r²SCAN": 0.15, "HISS": 0.19, "r²SCAN": 0.12}, "phonon_energy_meV": {"HSE06": 21, "DD-r²SCAN": 22, "HISS": 24, "r²SCAN": 21}, "Huang_Rhys_factor": {"HSE06": 7.1, "DD-r²SCAN": 6.5, "HISS": 7.6, "r²SCAN": 5.6}}], "electron_capture": {"reaction": "C_i(+1) + e⁻ → C_i(0)", "centre": "attractive", "energy_released_eV": {"HSE06": 1.13, "DD-r²SCAN": 1.16, "HISS": 1.46, "r²SCAN": 0.9}, "barrier_on_the_curves_eV": {"HSE06": 1.24, "DD-r²SCAN": 1.31, "HISS": 1.71, "r²SCAN": 0.89}, "Marcus's_barrier_eV": {"HSE06": 1.64, "DD-r²SCAN": 1.95, "HISS": 2.36, "r²SCAN": 1.41}, "emitted_light_eV": {"HSE06": 0.97, "DD-r²SCAN": 1.02, "HISS": 1.27, "r²SCAN": 0.78}, "its_width_at_0_K_eV": {"HSE06": 0.14, "DD-r²SCAN": 0.14, "HISS": 0.16, "r²SCAN": 0.13}, "absorbed_light_that_frees_the_carrier_eV": {"HSE06": 1.26, "DD-r²SCAN": 1.29, "HISS": 1.62}, "doubts_on_the_cross_section": "In HSE06 the capture releases over three times its relaxation energy, where one vibration gives far too little, and other routes usually take over. The coupling along the line is very weak, as it is where symmetry forbids it, so other vibrations, or a band just past the edge, may carry the capture. An attractive centre often captures much faster through its hydrogen-like states.", "direct_multiphonon_cross_section_at_300_K_cm²": {"HSE06": "under 1e-24", "DD-r²SCAN": "under 1e-24", "HISS": "under 1e-24", "r²SCAN": "under 1e-24"}, "in_HSE06": {"coupling_eV_per_u½Å": 0.0003, "coupling_taken_at": "C_i(0)", "Sommerfeld_factor_at_300_K": 3.2}}, "hole_capture": {"reaction": "C_i(0) + h⁺ → C_i(+1)", "centre": "neutral", "energy_released_eV": {"HSE06": 0.22, "DD-r²SCAN": 0.18, "HISS": 0.26, "r²SCAN": 0.06}, "barrier_rests_on_an_extended_curve_in": "DD-r²SCAN", "barrier_on_the_curves_eV": {"HSE06": 0.02, "DD-r²SCAN": 0.01, "HISS": 0.02, "r²SCAN": 0.01}, "Marcus's_barrier_eV": {"HSE06": 0.01, "DD-r²SCAN": 0.0, "HISS": 0.01, "r²SCAN": 0.01}, "emitted_light_eV": {"HSE06": 0.09, "DD-r²SCAN": 0.06, "HISS": 0.1}, "absorbed_light_that_frees_the_carrier_eV": {"HSE06": 0.38, "DD-r²SCAN": 0.33, "HISS": 0.45, "r²SCAN": 0.18}, "direct_multiphonon_cross_section_at_300_K_cm²": {"HSE06": 7.8e-15, "DD-r²SCAN": 8.4e-15, "HISS": 6.2e-15, "r²SCAN": 4.4e-15}, "its_range_among_the_hybrids_in_decades": 0.1, "in_HSE06": {"coupling_eV_per_u½Å": 0.014, "coupling_taken_at": "C_i(+1)", "Sommerfeld_factor_at_300_K": 1.0, "coefficient_at_300_K_cm³_per_s": 1.2e-07, "cross_section_cm²": {"150 K": 9e-15, "450 K": 6.6e-15}, "its_activation_energy_near_300_K_eV": -0.01}}, "agreement_between_methods": {"the_level_lies": {"in the gap's lower half": "HSE06, DD-r²SCAN, HISS and r²SCAN"}, "the_lower_barrier_on_the_curves_is": {"the hole's": "HSE06, DD-r²SCAN, HISS and r²SCAN"}, "the_electron's_capture_is": {"inverted": "HSE06, DD-r²SCAN, HISS and r²SCAN"}, "the_hole's_capture_is": {"inverted": "HSE06, DD-r²SCAN and HISS", "not inverted": "r²SCAN"}, "range_of_λ_among_the_hybrids_as_percent_of_its_mean": 25}, "atoms_in_HSE06": {"orbital_that_takes_the_carrier": "By Löwdin's projections at x = 0.5 and one k-point, which can make like atoms differ, it has 55% on As1 (mostly p) and 7% on C1 (mostly p), and 6% on the half of the atoms that is furthest from the defect.", "bonds_and_near_distances_that_change_most_Å_from_+1_to_0": ["Ga1–C1 2.018 → 1.960", "Ga3–As1 2.471 → 2.413", "Ga2–C1 2.018 → 1.961", "Ga4–As1 2.468 → 2.415", "As1–C1 1.781 → 1.833", "As2–Ga5 2.456 → 2.433"], "columns": "atom | place at x = 0, in Å from the defect's middle | move to x = 1, in Å | moments at x = 0 and 1, in μB | Bader charges likewise", "nearest_atoms": ["C1 | 0.00 0.00 0.00 | -0.02 -0.01 0.01 | 0.57 0.64 | -1.21 -1.22", "As1 | 1.78 -0.01 0.01 | 0.03 0.03 0.02 | 0.07 0.62 | 0.24 -0.04", "Ga1 | -0.67 -1.35 -1.35 | 0.00 0.04 0.04 | 0.03 0.07 | 0.97 1.00", "Ga2 | -0.67 1.34 1.35 | -0.01 -0.04 -0.04 | 0.03 0.07 | 0.97 1.00", "Ga3 | 2.68 1.62 -1.63 | 0.00 -0.03 0.03 | 0.04 0.06 | 0.77 0.80", "Ga4 | 2.67 -1.63 1.64 | 0.00 0.03 -0.04 | 0.04 0.06 | 0.77 0.80", "As2 | 3.92 -2.91 -0.02 | 0.02 -0.02 0.02 | 0.01 0.04 | -0.80 -0.81", "Ga5 | 5.30 -4.31 1.45 | 0.01 -0.01 -0.01 | 0.00 0.01 | 0.81 0.81"]}, "curves_in_HSE06": {"columns": "x | Q in u½Å | the cell's energy in eV above its own minimum, of C_i(+1) | of C_i(0). Brackets mark a point that the curve leaves out, as one charge's electrons are changing their state there or before it, and a dash one that wasn't obtained.", "points": ["-4.59 | -7.48 | 2.604 | 4.026", "-3.38 | -5.51 | 1.403 | 2.527", "-2.21 | -3.61 | 0.601 | 1.394", "-1.07 | -1.74 | 0.140 | 0.592", "0.00 | 0.00 | 0.000 | 0.142", "0.25 | 0.41 | 0.008 | 0.080", "0.50 | 0.82 | 0.031 | 0.036", "0.75 | 1.22 | 0.069 | 0.009", "1.00 | 1.63 | 0.122 | 0.000", "1.99 | 3.24 | 0.480 | 0.145", "2.99 | 4.88 | (0.994) | 0.612", "3.98 | 6.49 | – | 1.414", "4.98 | 8.13 | – | 2.618"]}, "host_crystal": {"primitive_cell_Å": ["2.8340 -2.8341 0.0000", "-2.8340 0.0000 -2.8340", "2.8340 2.8341 0.0000"], "supercell_matrix": [[3, 6, 3], [3, 0, 3], [3, 0, -3]], "nearest_image_Å": 17, "means_over_directions_in_r²SCAN": {"optical_permittivity": 11.67, "static_permittivity": 13.6, "mean_longitudinal_optical_phonon_meV": 36}, "masses_of_one_band_and_valley_in_HSE06": {"electron": {"density_of_states": 0.061, "harmonic_mean": 0.061}, "hole": {"density_of_states": 0.58, "harmonic_mean": 0.13}}}, "notes_on_the_results": {"notes_with_values_in_HSE06_unless_they_name_another_method": ["This C_i(+1) lies 0.33 eV above the lowest that was found at that charge, and so is metastable. The level between the two charges' lowest states is at 0.55 eV from the valence band's edge.", "In the search for starts C_i(0) had another spin within 0.1 eV, so its spin is undecided.", "In this host bonds that should be equal can come out slightly unequal. "]}, "run_times": ["HSE06 relaxation and search for lower electronic states in our DFT code, 4 runs (217 atoms): 40 to 54 s each on one H100.", "HSE06 in our DFT code: both charges' relaxations, the points of both curves, and the searches for lower electronic states (217 atoms): 431 s on one H100.", "HSE06 relaxation of the perfect supercell, and band edges in the primitive cell, in our DFT code (216 atoms): 14 s on one H200.", "HSE06 electron–phonon couplings with the band edges in our DFT code (217 atoms): 390 s on one H100.", "DD-r²SCAN in our DFT code: both charges' relaxations, the points of both curves, and the searches for lower electronic states (217 atoms): 436 s on one H100.", "DD-r²SCAN relaxation of the perfect supercell, and band edges in the primitive cell, in our DFT code (216 atoms): 16 s on one H200.", "HISS in our DFT code: both charges' relaxations, the points of both curves, and the searches for lower electronic states (217 atoms): 460 s on one H100.", "HISS relaxation of the perfect supercell, and band edges in the primitive cell, in our DFT code (216 atoms): 31 s on one H200.", "r²SCAN in our DFT code: both charges' relaxations, the points of both curves, and the searches for lower electronic states (217 atoms): 2,449 s on 32 vCPUs (AMD EPYC 9755).", "r²SCAN relaxation of the perfect supercell, and band edges in the primitive cell, in our DFT code (216 atoms): 43 s on 32 vCPUs (Intel Xeon)."]}